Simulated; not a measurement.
{"series": "A free film of a compound in the phase polar orthorhombic (Pca2₁) with (001) faces, 4 layers of cations thick, at its crystal's own lattice, with 2 × (H2O taken up) on each face of the cell, with 1 × (H⁺ taken off on the polarisation's positive face and H⁺ added on its negative one) in the cell", "what_changes": "the compound", "about": "These values are gathered from the members' own records, and the series may have further members that aren't given here. A pair of members is compared in the methods that have both. The methods disagree on it if two put it in opposite orders, each by more than any stated margin, and it's otherwise too close to tell if one is within that margin. Signs are counted likewise. A percentage is null where the mean size is within the margin. Agreement between methods doesn't show that they're right.", "quantities": [{"quantity": "the mean surface energy of its two faces, against free H2O at 0 K, in J/m²", "methods_and_checks": ["Single points, in VASP unless another code is named, on r²SCAN+rVV10 structures that the learned potential PET-MAD searched, at 0 K with static nuclei. One-shot HSE06 is HSE06's energy and levels on r²SCAN+rVV10's orbitals, without self-consistency. It hasn't been checked against measurements. A search with twice the effort, from another seed, found a lower form, by over 0.02 J/m², in 3 of 34 films with an ending or moved ions that keep their phase. The largest gain was 0.09 J/m², or 8% of their mean surface energy. The records give the forms so found, but a film with no such start may have missed as much."], "members": [{"member": "HfO2", "r²SCAN+rVV10": -0.183, "r²SCAN": -0.226, "PBEsol": -0.292, "LDA": -0.624, "one-shot HSE06": -0.098, "HSE06": -0.103}, {"member": "ZrO2", "r²SCAN+rVV10": -0.196, "r²SCAN": -0.231, "PBEsol": -0.287, "LDA": -0.604, "one-shot HSE06": -0.104, "HSE06": -0.109}, {"member": "Hf0.5Zr0.5O2", "r²SCAN+rVV10": -0.194, "r²SCAN": -0.233, "PBEsol": -0.293, "LDA": -0.616, "one-shot HSE06": -0.104, "HSE06": -0.109}], "agreement": {"margin": 0.02, "all methods": {"on_each_member's_sign": {"agree": 3, "disagree": 0}, "on_each_pair's_order": {"agree": 0, "disagree": 0, "too_close_to_tell": 3}}, "r²SCAN against r²SCAN+rVV10": {"on_each_member's_sign": {"agree": 3, "disagree": 0}, "on_each_pair's_order": {"agree": 0, "disagree": 0, "too_close_to_tell": 3}, "mean_difference": -0.039, "mean_absolute_difference_as_percent_of_the_mean_size": 20.4, "mean_absolute_difference_in_changes_between_members_as_percent_of_their_mean_size": null}, "PBEsol against r²SCAN+rVV10": {"on_each_member's_sign": {"agree": 3, "disagree": 0}, "on_each_pair's_order": {"agree": 0, "disagree": 0, "too_close_to_tell": 3}, "mean_difference": -0.0997, "mean_absolute_difference_as_percent_of_the_mean_size": 52.2, "mean_absolute_difference_in_changes_between_members_as_percent_of_their_mean_size": null}, "LDA against r²SCAN+rVV10": {"on_each_member's_sign": {"agree": 3, "disagree": 0}, "on_each_pair's_order": {"agree": 0, "disagree": 0, "too_close_to_tell": 3}, "mean_difference": -0.424, "mean_absolute_difference_as_percent_of_the_mean_size": 221.8, "mean_absolute_difference_in_changes_between_members_as_percent_of_their_mean_size": null}, "one-shot HSE06 against r²SCAN+rVV10": {"on_each_member's_sign": {"agree": 3, "disagree": 0}, "on_each_pair's_order": {"agree": 0, "disagree": 0, "too_close_to_tell": 3}, "mean_difference": 0.089, "mean_absolute_difference_as_percent_of_the_mean_size": 46.6, "mean_absolute_difference_in_changes_between_members_as_percent_of_their_mean_size": null}, "HSE06 against r²SCAN+rVV10": {"on_each_member's_sign": {"agree": 3, "disagree": 0}, "on_each_pair's_order": {"agree": 0, "disagree": 0, "too_close_to_tell": 3}, "mean_difference": 0.084, "mean_absolute_difference_as_percent_of_the_mean_size": 44.0, "mean_absolute_difference_in_changes_between_members_as_percent_of_their_mean_size": null}}}, {"quantity": "the film's energy over the compound's usual crystal, against free H2O at 0 K, in meV per cation", "methods_and_checks": ["Single points, in VASP unless another code is named, on r²SCAN+rVV10 structures that the learned potential PET-MAD searched, at 0 K with static nuclei. One-shot HSE06 is HSE06's energy and levels on r²SCAN+rVV10's orbitals, without self-consistency. It hasn't been checked against measurements. A search with twice the effort, from another seed, found a lower form, by over 0.02 J/m², in 3 of 34 films with an ending or moved ions that keep their phase. The largest gain was 0.09 J/m², or 8% of their mean surface energy. The records give the forms so found, but a film with no such start may have missed as much."], "members": [{"member": "HfO2", "r²SCAN+rVV10": -30.1, "r²SCAN": -30.7, "PBEsol": -59.4, "LDA": -206.7, "one-shot HSE06": 32.0, "HSE06": 30.4}, {"member": "ZrO2", "r²SCAN+rVV10": -46.7, "r²SCAN": -46.1, "PBEsol": -67.3, "LDA": -211.5, "one-shot HSE06": 19.2, "HSE06": 17.4}, {"member": "Hf0.5Zr0.5O2", "r²SCAN+rVV10": -40.5, "r²SCAN": -40.7, "PBEsol": -65.0, "LDA": -210.3, "one-shot HSE06": 23.7, "HSE06": 22.1}], "agreement": {"margin": 3.0, "all methods": {"on_each_member's_sign": {"agree": 0, "disagree": 3}, "on_each_pair's_order": {"agree": 2, "disagree": 0, "too_close_to_tell": 1}}, "r²SCAN against r²SCAN+rVV10": {"on_each_member's_sign": {"agree": 3, "disagree": 0}, "on_each_pair's_order": {"agree": 3, "disagree": 0}, "mean_difference": -0.0667, "mean_absolute_difference_as_percent_of_the_mean_size": 1.2, "mean_absolute_difference_in_changes_between_members_as_percent_of_their_mean_size": 7.2}, "PBEsol against r²SCAN+rVV10": {"on_each_member's_sign": {"agree": 3, "disagree": 0}, "on_each_pair's_order": {"agree": 2, "disagree": 0, "too_close_to_tell": 1}, "mean_difference": -24.8, "mean_absolute_difference_as_percent_of_the_mean_size": 63.4, "mean_absolute_difference_in_changes_between_members_as_percent_of_their_mean_size": 52.4}, "LDA against r²SCAN+rVV10": {"on_each_member's_sign": {"agree": 3, "disagree": 0}, "on_each_pair's_order": {"agree": 2, "disagree": 0, "too_close_to_tell": 1}, "mean_difference": -170.0, "mean_absolute_difference_as_percent_of_the_mean_size": 435.8, "mean_absolute_difference_in_changes_between_members_as_percent_of_their_mean_size": 71.1}, "one-shot HSE06 against r²SCAN+rVV10": {"on_each_member's_sign": {"agree": 0, "disagree": 3}, "on_each_pair's_order": {"agree": 3, "disagree": 0}, "mean_difference": 64.1, "mean_absolute_difference_as_percent_of_the_mean_size": 163.9, "mean_absolute_difference_in_changes_between_members_as_percent_of_their_mean_size": 22.9}, "HSE06 against r²SCAN+rVV10": {"on_each_member's_sign": {"agree": 0, "disagree": 3}, "on_each_pair's_order": {"agree": 3, "disagree": 0}, "mean_difference": 62.4, "mean_absolute_difference_as_percent_of_the_mean_size": 159.6, "mean_absolute_difference_in_changes_between_members_as_percent_of_their_mean_size": 21.7}}}, {"quantity": "the film's gap, in eV", "methods_and_checks": ["Single points, in VASP unless another code is named, on r²SCAN+rVV10 structures that the learned potential PET-MAD searched, at 0 K with static nuclei. One-shot HSE06 is HSE06's energy and levels on r²SCAN+rVV10's orbitals, without self-consistency. The crystals' ionisation energies in HSE06, one-shot or self-consistent, against 9 from photoemission on oxides and GaN: 7% off on average (our mark is 10%), and 3 are too large in size; the changes between them are 71% off (mark 50%), and 24 of 27 go the right way. This missed our marks. A search with twice the effort, from another seed, found a lower form, by over 0.02 J/m², in 3 of 34 films with an ending or moved ions that keep their phase. The largest gain was 0.09 J/m², or 8% of their mean surface energy. The records give the forms so found, but a film with no such start may have missed as much. With hydrogen on the faces, the levels depend on which of several nearly tied arrangements is lowest. In 33 of our first 94 watered films with several forms, those within 0.1 eV of each other differed by over 0.5 eV in the vacuum's step, and by up to 1.9 eV, or 30% of an ionisation energy. One-shot gaps are wider than self-consistent ones by 10% in TiO2, 32% in CeO2, and within 5% of them in our other compounds that had both."], "members": [{"member": "HfO2", "r²SCAN+rVV10": 4.83, "one-shot HSE06": 5.58, "HSE06": 5.47}, {"member": "ZrO2", "r²SCAN+rVV10": 4.41, "one-shot HSE06": 5.65, "HSE06": 5.52}, {"member": "Hf0.5Zr0.5O2", "r²SCAN+rVV10": 4.6, "one-shot HSE06": 5.78, "HSE06": 5.59}], "agreement": {"margin": 0.05, "all methods": {"on_each_member's_sign": {"agree": 3, "disagree": 0}, "on_each_pair's_order": {"agree": 1, "disagree": 2}}, "one-shot HSE06 against r²SCAN+rVV10": {"on_each_member's_sign": {"agree": 3, "disagree": 0}, "on_each_pair's_order": {"agree": 1, "disagree": 2}, "mean_difference": 1.06, "mean_absolute_difference_as_percent_of_the_mean_size": 22.9, "mean_absolute_difference_in_changes_between_members_as_percent_of_their_mean_size": 116.7}, "HSE06 against r²SCAN+rVV10": {"on_each_member's_sign": {"agree": 3, "disagree": 0}, "on_each_pair's_order": {"agree": 1, "disagree": 1, "too_close_to_tell": 1}, "mean_difference": 0.913, "mean_absolute_difference_as_percent_of_the_mean_size": 19.8, "mean_absolute_difference_in_changes_between_members_as_percent_of_their_mean_size": 111.9}}}, {"quantity": "the crystal's ionisation energy through the film's faces, as their mean, in eV", "methods_and_checks": ["Single points, in VASP unless another code is named, on r²SCAN+rVV10 structures that the learned potential PET-MAD searched, at 0 K with static nuclei. One-shot HSE06 is HSE06's energy and levels on r²SCAN+rVV10's orbitals, without self-consistency. The crystals' ionisation energies in HSE06, one-shot or self-consistent, against 9 from photoemission on oxides and GaN: 7% off on average (our mark is 10%), and 3 are too large in size; the changes between them are 71% off (mark 50%), and 24 of 27 go the right way. This missed our marks. A search with twice the effort, from another seed, found a lower form, by over 0.02 J/m², in 3 of 34 films with an ending or moved ions that keep their phase. The largest gain was 0.09 J/m², or 8% of their mean surface energy. The records give the forms so found, but a film with no such start may have missed as much. With hydrogen on the faces, the levels depend on which of several nearly tied arrangements is lowest. In 33 of our first 94 watered films with several forms, those within 0.1 eV of each other differed by over 0.5 eV in the vacuum's step, and by up to 1.9 eV, or 30% of an ionisation energy. One-shot gaps are wider than self-consistent ones by 10% in TiO2, 32% in CeO2, and within 5% of them in our other compounds that had both."], "members": [{"member": "HfO2", "r²SCAN+rVV10": 5.81, "one-shot HSE06": 6.56, "HSE06": 6.54}, {"member": "ZrO2", "r²SCAN+rVV10": 5.9, "one-shot HSE06": 6.64, "HSE06": 6.63}, {"member": "Hf0.5Zr0.5O2", "r²SCAN+rVV10": 5.87, "one-shot HSE06": 6.62, "HSE06": 6.59}], "agreement": {"margin": 0.05, "all methods": {"on_each_member's_sign": {"agree": 3, "disagree": 0}, "on_each_pair's_order": {"agree": 1, "disagree": 0, "too_close_to_tell": 2}}, "one-shot HSE06 against r²SCAN+rVV10": {"on_each_member's_sign": {"agree": 3, "disagree": 0}, "on_each_pair's_order": {"agree": 2, "disagree": 0, "too_close_to_tell": 1}, "mean_difference": 0.747, "mean_absolute_difference_as_percent_of_the_mean_size": 12.7, "mean_absolute_difference_in_changes_between_members_as_percent_of_their_mean_size": 11.1}, "HSE06 against r²SCAN+rVV10": {"on_each_member's_sign": {"agree": 3, "disagree": 0}, "on_each_pair's_order": {"agree": 1, "disagree": 0, "too_close_to_tell": 2}, "mean_difference": 0.727, "mean_absolute_difference_as_percent_of_the_mean_size": 12.4, "mean_absolute_difference_in_changes_between_members_as_percent_of_their_mean_size": 11.1}}}, {"quantity": "the mean surface stress, in N/m", "methods_and_checks": ["Single points, in VASP unless another code is named, on r²SCAN+rVV10 structures that the learned potential PET-MAD searched, at 0 K with static nuclei. One-shot HSE06 is HSE06's energy and levels on r²SCAN+rVV10's orbitals, without self-consistency. It hasn't been checked against measurements. A search with twice the effort, from another seed, found a lower form, by over 0.02 J/m², in 3 of 34 films with an ending or moved ions that keep their phase. The largest gain was 0.09 J/m², or 8% of their mean surface energy. The records give the forms so found, but a film with no such start may have missed as much."], "members": [{"member": "HfO2", "r²SCAN+rVV10": -0.76}, {"member": "ZrO2", "r²SCAN+rVV10": -0.51}, {"member": "Hf0.5Zr0.5O2", "r²SCAN+rVV10": -0.61}]}, {"quantity": "the vacuum's level beside the polarisation's negative face, over that beside its positive one, in eV", "methods_and_checks": ["Single points, in VASP unless another code is named, on r²SCAN+rVV10 structures that the learned potential PET-MAD searched, at 0 K with static nuclei. One-shot HSE06 is HSE06's energy and levels on r²SCAN+rVV10's orbitals, without self-consistency. It hasn't been checked against measurements. A search with twice the effort, from another seed, found a lower form, by over 0.02 J/m², in 3 of 34 films with an ending or moved ions that keep their phase. The largest gain was 0.09 J/m², or 8% of their mean surface energy. The records give the forms so found, but a film with no such start may have missed as much. With hydrogen on the faces, the levels depend on which of several nearly tied arrangements is lowest. In 33 of our first 94 watered films with several forms, those within 0.1 eV of each other differed by over 0.5 eV in the vacuum's step, and by up to 1.9 eV, or 30% of an ionisation energy."], "members": [{"member": "HfO2", "r²SCAN+rVV10": -0.55, "r²SCAN": -0.55, "PBEsol": -0.52, "LDA": -0.52}, {"member": "ZrO2", "r²SCAN+rVV10": -0.39, "r²SCAN": -0.38, "PBEsol": -0.36, "LDA": -0.37}, {"member": "Hf0.5Zr0.5O2", "r²SCAN+rVV10": -0.41, "r²SCAN": -0.41, "PBEsol": -0.38, "LDA": -0.38}], "agreement": {"margin": 0.05, "all methods": {"on_each_member's_sign": {"agree": 3, "disagree": 0}, "on_each_pair's_order": {"agree": 2, "disagree": 0, "too_close_to_tell": 1}}, "r²SCAN against r²SCAN+rVV10": {"on_each_member's_sign": {"agree": 3, "disagree": 0}, "on_each_pair's_order": {"agree": 2, "disagree": 0, "too_close_to_tell": 1}, "mean_difference": 0.00333, "mean_absolute_difference_as_percent_of_the_mean_size": 0.7, "mean_absolute_difference_in_changes_between_members_as_percent_of_their_mean_size": 6.3}, "PBEsol against r²SCAN+rVV10": {"on_each_member's_sign": {"agree": 3, "disagree": 0}, "on_each_pair's_order": {"agree": 2, "disagree": 0, "too_close_to_tell": 1}, "mean_difference": 0.03, "mean_absolute_difference_as_percent_of_the_mean_size": 6.7, "mean_absolute_difference_in_changes_between_members_as_percent_of_their_mean_size": 0.0}, "LDA against r²SCAN+rVV10": {"on_each_member's_sign": {"agree": 3, "disagree": 0}, "on_each_pair's_order": {"agree": 2, "disagree": 0, "too_close_to_tell": 1}, "mean_difference": 0.0267, "mean_absolute_difference_as_percent_of_the_mean_size": 5.9, "mean_absolute_difference_in_changes_between_members_as_percent_of_their_mean_size": 6.3}}}, {"quantity": "the polar shift in the film's middle, as a percentage of the crystal's", "methods_and_checks": ["Single points, in VASP unless another code is named, on r²SCAN+rVV10 structures that the learned potential PET-MAD searched, at 0 K with static nuclei. One-shot HSE06 is HSE06's energy and levels on r²SCAN+rVV10's orbitals, without self-consistency. It hasn't been checked against measurements. A search with twice the effort, from another seed, found a lower form, by over 0.02 J/m², in 3 of 34 films with an ending or moved ions that keep their phase. The largest gain was 0.09 J/m², or 8% of their mean surface energy. The records give the forms so found, but a film with no such start may have missed as much. With hydrogen on the faces, the levels depend on which of several nearly tied arrangements is lowest. In 33 of our first 94 watered films with several forms, those within 0.1 eV of each other differed by over 0.5 eV in the vacuum's step, and by up to 1.9 eV, or 30% of an ionisation energy."], "members": [{"member": "HfO2", "r²SCAN+rVV10": 107.0}, {"member": "ZrO2", "r²SCAN+rVV10": 106.0}, {"member": "Hf0.5Zr0.5O2", "r²SCAN+rVV10": 106.0}]}]}